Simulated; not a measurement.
{"formula": "Zr2Rh2Ga", "space_group": "Immm", "property": "electric field gradients and quadrupole couplings", "method": {"name": "r²SCAN", "program": "dft", "known_error": "In our tests on 74 crystals, 83 quadrupole couplings of various elements lay typically 10% from the measured ones, and within 25% four times in five, though small ones can be far off."}, "notes": ["The gradients are for atoms at rest. Vzz is the tensor's principal value of largest size. A coupling is the size of eQVzz/h, for the isotope's tabulated quadrupole moment Q (Stone, IAEA, INDC(NDS)-0833, 2021)."], "caution": "Some of these results are doubtful; see the notes after them.", "values": {"sites": {"Zr": {"Vzz_1e21_V_per_m2": 1.73, "asymmetry": 0.86, "isotope": "91Zr", "quadrupole_coupling_size_MHz": 7.35, "highest_NQR_line_MHz": 1.99}, "Rh": {"Vzz_1e21_V_per_m2": 12.4, "asymmetry": 0.45}, "Ga": {"Vzz_1e21_V_per_m2": 11.2, "asymmetry": 0.77, "Vzz_axis": "along c", "isotope": "69Ga", "quadrupole_coupling_size_MHz": 46.2, "highest_NQR_line_MHz": 25.3}}}, "structure": {"cell": {"a": 4.19, "b": 5.528, "c": 7.649}, "sites": [["Zr", "4i", 0, 0, 0.2998], ["Rh", "4g", 0, 0.2619, 0], ["Ga", "2b", 0, 0.5, 0.5]], "relaxed_in": "r²SCAN", "starting_structure": "a calculated one from the Alexandria database"}, "ground_state": {"method": "r²SCAN", "program": "dft", "energy_above_hull_meV_per_atom": 73, "magnetic_order": "none"}, "notes_on_the_results": {"notes": ["By Löwdin's projections, Ga's p orbital along the axis of Vzz holds 0.78 electrons, and the two across it 0.88 each on average. These counts move charge from anions to cations, so they compare only between sites with like neighbours, and to about 0.03 electron. In our tests an imbalance of under 0.2 electron followed the gradient poorly.", "At Zr and Rh, a coarser mesh of k-points may change the gradient by up to a quarter, or by 0.04 × 10²¹ V/m² where it is small.", "Where the asymmetry is near 1, Vzz's sign and axis say little."]}, "run_times": {"this_property": ["r²SCAN single point with electric field gradients (5 atoms, 4,800 k-points): 17 s on 16 vCPUs (AMD EPYC).", "r²SCAN single point with electric field gradients (5 atoms, 2,025 k-points): 32 s on 4 vCPUs (Intel Xeon).", "r²SCAN single point (5 atoms, 1,152 k-points): 36 s on 4 vCPUs (Intel Xeon).", "Together these used 9.1 vCPU-minutes."]}}